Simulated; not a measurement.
{"formula": "Ir3Se8", "space_group": "R-3", "property": "relaxed structure and formation energy", "method": {"name": "r²SCAN", "program": "dft", "known_error": "On compounds other than oxides and halides in our tests, it missed measured formation enthalpies by 0.06 eV per atom and volumes by 1.6% on average. Its competing phases and elements may have used any of our builds. Put on one zero, their energies agreed within 0.13 meV per atom in nine of ten, but about one magnetic run in fifty ended in another state."}, "notes": ["A learned potential took the relaxation's first steps, and DFT finished it. No distortion of lower symmetry was looked for, except any that an order of spins or orbitals brings, so the crystal may be unstable against one.", "The values with spin–orbit coupling rest on a further run, with no atom moved. All the others leave it out.", "The hull is built from a list of measured and predicted phases of these elements, in the same method. Most of those were relaxed by a learned potential and then loosely by DFT, which in a few left the potential's cell as it was.", "In our tests the cohesive energies of 22 transition metals missed by 0.4 eV per atom on average, and a compound carries its elements' errors in proportion.", "The states at the Fermi level are averaged over about 0.1 eV.", "A label such as Se1 counts that element's sites, in the structure's order.", "The formation energy is relative to fcc Ir and trigonal Se."], "structure": {"cell": {"a": 8.519, "c": 10.394}, "sites": [["Ir", "9d", 0.5, 0, 0.5], ["Se", "6c", 0, 0, 0.1264], ["Se", "18f", 0.0101, 0.2571, 0.3733]], "relaxed_in": "r²SCAN", "before_relaxation": {"source": "a calculated one from the Materials Project", "space_group": "R-3", "cell": {"a": 8.537, "c": 10.386}, "sites": [["Ir", "9d", 0.5, 0, 0.5], ["Se", "6c", 0, 0, 0.1261], ["Se", "18f", 0.0106, 0.2575, 0.3733]]}}, "values": {"formation_energy_eV_per_atom": -0.354, "energy_above_hull_meV_per_atom": 0, "cohesive_energy_eV_per_atom": 4.14, "band_gap_eV": 0.0, "states_at_fermi_level_per_eV_per_atom": 0.38, "unenhanced_sommerfeld_coefficient_mJ_per_K2_per_mol_of_atoms": 0.89, "density_g_per_cm3": 9.21, "volume_Å3_per_atom": 19.8, "magnetic_order": "none", "formation_energy_with_spin_orbit_eV_per_atom": -0.346, "band_gap_with_spin_orbit_eV": 0.0, "states_at_fermi_level_with_spin_orbit_per_eV_per_atom": 0.4, "dimensions_of_bonding": 3, "is_polar": false, "nearest_neighbours_Å": {"Se–Se": 2.46, "Ir–Se": 2.49}, "neighbours": {"Ir": "6 Se (4 at 2.49 and 2 at 2.51 Å) [IrSe₆ octahedron, angles 84 to 96°]", "Se1": "3 Ir at 2.49 Å and 1 Se at 2.63 Å", "Se2": "1 Se at 2.46 Å and 2 Ir at 2.49 and 2.51 Å"}, "lowest_mixture_of_other_formulas": [{"formula": "IrSe2", "space_group": "Pnma", "share_of_atoms": 0.818, "formation_energy_eV_per_atom": -0.416, "structure_is_from": "the Materials Project"}, {"formula": "Se", "share_of_atoms": 0.182}], "energy_above_that_mixture_meV_per_atom": -14}, "notes_on_the_results": {"notes": ["Through its 6 Se, Ir shares corners with 8 Ir (Ir–Se–Ir 116 to 117°).", "Another structure of this formula, one built by analogy with a form of Rh₃Se₈, in space group P2_1/c, lies 4 meV per atom above the crystal, which counts as a tie, and has nearly the same volume.", "The relaxed crystal is itself among the listed phases, one from the Materials Project, and the Materials Project or the COD lists a sample in its space group.", "No lower state came from starting with parallel or opposed spins."]}, "run_times": {"relaxation_and_ground_state": ["r²SCAN single point, 5 runs (11 atoms): from 11 s (160 k-points, light settings) to 22 s (160 k-points, spin-polarised, light settings) on 4 vCPUs (AMD EPYC), summing to 80 s.", "r²SCAN single point, 5 runs: from 9 s (11 atoms, 432 k-points) to 36 s (22 atoms, 80 k-points, spin-polarised, light settings) on 16 vCPUs (AMD EPYC), summing to 90 s.", "r²SCAN relaxation (11 atoms, 196 k-points, 6 steps): 10 s on 16 vCPUs (AMD EPYC).", "r²SCAN single point with band energies (11 atoms, 250 k-points, bands at 178 k-points): 13 s on 16 vCPUs (AMD EPYC).", "r²SCAN single point with density of states (11 atoms, 108 k-points, 864-point k-mesh for the density of states): 10 s on 16 vCPUs (AMD EPYC).", "r²SCAN+SOC single point with density of states (11 atoms, 108 k-points, 864-point k-mesh for the density of states): 31 s on 16 vCPUs (AMD EPYC).", "Together these used 46 vCPU-minutes."]}}